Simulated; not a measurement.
{"formula": "MgS", "space_group": "Fm-3m", "property": "point defect", "of": {"defect": "interstitial Li"}, "method": {"name": "HSE06 supercell at one k-point, with the atoms held where r²SCAN left them after a search in PBEsol, and corrected for its size", "program": "VASP 6.6.1, with our DFT code for the band gap and the permittivities, and pydefect 0.10.1 for the correction", "known_error": "This sort of defect wasn't checked systematically, but donors' levels deeper than 0.1 eV were 0.3 eV from measured ones on average, and anion vacancies' 0.5 eV."}, "notes": ["Charges from +1 to −1 were calculated, in a supercell of 54 atoms whose images lie 11.0 Å apart. There, at one mean-value k-point, away from Γ, VASP relaxed three defect structures with PBEsol, and then, with r²SCAN, the best at each charge that the defect held. A relaxation stops, often at its first step in the second functional, once it is predicted to gain under 4 meV more in the first or 8 meV in the second, and that gain is counted. One that runs out of steps may have up to 50 meV left. The size correction (after Kumagai and Oba) uses a static permittivity of 14.5.", "Only the nearest neighbours are listed, so longer bonds may be left out.", "The remaining notes are on the crystal's structure and ground state.", "The gap in r²SCAN is typically 20 to 30% too narrow, by our tests."], "caution": "Some of these results are doubtful; see the notes after them.", "structure": {"cell": {"a": 5.204}, "sites": [["Mg", "4a", 0, 0, 0], ["S", "4b", 0.5, 0.5, 0.5]], "relaxed_in": "r²SCAN", "starting_structure": "a measured one from the Crystallography Open Database"}, "values": {"host_band_gap_eV": 3.81, "stable_charges": [1, 0], "transition_levels": [{"charges": "+1/0", "above_valence_band_eV": 3.78, "below_conduction_band_eV": 0.02, "kind": "shallow donor"}]}, "ground_state": {"method": "r²SCAN", "program": "our DFT code", "energy_above_hull_meV_per_atom": 0, "magnetic_order": "none"}, "notes_on_the_results": {"notes": ["VASP then ran HSE06 on two of the defect's structures and on the perfect cell, with the atoms held. Those are the states that were stable in r²SCAN or might become so, and the hybrid hasn't tested any other charge. The valence-band top is the perfect cell's highest level, moved by r²SCAN's step from its k-point to the true top, and the gap of 3.8 eV is HSE06's by our DFT code.", "As the Fermi level rises through the gap, the defect's charge goes from +1 to 0. (+1/0) is shallow: no deeper state of its electron was found, and a hydrogen-like model with a calculated band mass of 0.36 free-electron masses binds it by roughly 0.023 eV. No negative state was found to be stable in the gap.", "Counting from the valence-band top, the study from r²SCAN's energies, in the same gap, has (+1/0) shallow, about 0.023 eV from the conduction-band bottom by a hydrogen-like model.", "At a charge of +1, it has 4 S at 2.24 Å and 4 Mg at 2.52 Å.", "A shallow level's depth isn't the hybrid's own, since the model takes its mass and permittivity from the study in r²SCAN. HSE06 often makes so wide a gap too narrow, by a few tenths of an eV or, in the widest, by over 2 eV, so levels may lie further from one edge or both than is given, and one just inside the true gap may be missed.", "The remaining notes are on the crystal's structure and ground state.", "Learned potentials relaxed some other structures of this formula and put them higher, and DFT didn't calculate them, so one may still be lower."]}, "run_times": {"this_property": ["Our DFT code, r²SCAN single point (2 atoms, 6×6×6 k-mesh): 3 s on 4 vCPUs (Intel Xeon).", "Our DFT code, HSE06 single point with band energies (2 atoms, 5×5×5 k-mesh, bands at 3 k-points): 2 s on 16 vCPUs (AMD EPYC 9R45).", "Our DFT code, r²SCAN single point with band energies (2 atoms, 8×8×8 k-mesh, bands at 4 k-points): 6 s on 4 vCPUs (Intel Xeon).", "Our DFT code, r²SCAN DFPT Γ-point phonons, permittivity and Born charges with their ground state (2 atoms, 6×6×6 k-mesh, 6×6×6 k-mesh for the density and further k-points of its own for the field's response): 13 s on 4 vCPUs (Intel Xeon).", "pydefect, finite-size charge corrections, 4 runs: 2 to 3 s each on 4 vCPUs (AMD EPYC), summing to 9 s.", "Its runs, timed or not, include those on the perfect crystal, and the semilocal search for the defect's structures."]}}